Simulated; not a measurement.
{"formula": "Sr2Ca2Bi2Cu3O10", "space_group": "I4/mmm", "property": "magnetic ground state among collinear orders", "method": {"name": "r²SCAN+U (U = 3 eV on Cu)", "program": "dft", "known_error": "It can choose the wrong order, or give one to a crystal that really has none, and on three antiferromagnets of divalent Cu in our tests, r²SCAN with a U made the strongest coupling 1.3 to 1.9 times the measured one. Its competing phases and elements may have used any of our builds. Put on one zero, their energies agreed within 0.13 meV per atom in nine of ten, but about one magnetic run in fifty ended in another state."}, "notes": ["The moments are spins alone, and a site's is that within a sphere whose radius is about 0.4 of its atom's shortest bond.", "A label such as Cu1 counts that element's sites, in the structure's order.", "The values with spin–orbit coupling rest on a further run, with no atom moved and the spins started along c. All the others leave it out."], "caution": "Some of these results are doubtful; see the notes after them.", "values": {"magnetic_order": "antiferromagnetic", "kind_of_order_is_decided_in_this_method": true, "net_moment_μB_per_formula_unit": 0.0, "site_moments_μB": {"Cu1": [0.52, -0.52], "Cu2": [0.51, -0.51]}, "with_spin_orbit": {"sizes_of_spin_moments_μB": {"Cu": 0.51}}, "without_it_on_the_same_k_points": {"sizes_of_spin_moments_μB": {"Cu": 0.52}}, "list_of_orders": [{"order": "the ground state's order (spins opposed in all of the Cu1–Cu2 pairs at 3.15 Å, all of the Cu1–Cu1 pairs at 3.76 Å, all of the Cu2–Cu2 pairs at 3.76 Å and half at 12.67 Å)", "energy_meV_per_magnetic_atom": -94}, {"order": "spins opposed in half of the Cu1–Cu2 pairs at 3.15 Å, all of the Cu1–Cu1 pairs at 3.76 Å, all of the Cu2–Cu2 pairs at 3.76 Å and half at 12.67 Å", "energy_meV_per_magnetic_atom": -93}, {"order": "spins opposed in none of the Cu1–Cu2 pairs at 3.15 Å, all of the Cu1–Cu1 pairs at 3.76 Å, all of the Cu2–Cu2 pairs at 3.76 Å and half at 12.67 Å", "energy_meV_per_magnetic_atom": -92}, {"order": "parallel spins (0.3 μB on Cu)", "energy_meV_per_magnetic_atom": 0}]}, "structure": {"cell": {"a": 3.762, "c": 37.521}, "sites": [["Sr", "4e", 0, 0, 0.3684], ["Ca", "4e", 0, 0, 0.4574], ["Bi", "4e", 0, 0, 0.2072], ["Cu", "2a", 0, 0, 0], ["Cu", "4e", 0, 0, 0.0836], ["O", "4c", 0, 0.5, 0], ["O", "4e", 0, 0, 0.1535], ["O", "4e", 0, 0, 0.2944], ["O", "8g", 0, 0.5, 0.0845]], "relaxed_in": "r²SCAN+U (U = 3 eV on Cu)", "starting_structure": "a calculated one from the Materials Project"}, "ground_state": {"method": "r²SCAN+U", "program": "dft", "energy_above_hull_meV_per_atom": 92}, "notes_on_the_results": {"notes": ["By their coarse meshes of k-points, the list's energies can be several meV off.", "Spins are opposed in all of the Cu1–Cu2 pairs at 3.14 Å and in all of the Cu1–Cu1 pairs at 3.76 Å. The pairs that O bridges at over 140° are Cu–O–Cu at 3.76 Å (178 to 180°), all opposed.", "This is the lowest state found from 11 collinear starts. The list's distances and energies, per Cu, are from rougher runs with fewer k-points, on the structure relaxed from parallel spins. With the two compared states relaxed and with the full k-points, this state lies 106 meV per Cu below parallel spins. The list leaves out further states, from −6.1 up.", "The electrons with a U may settle in several states, and this is the lowest that a search found in this cell.", "The crystal comes out as a metal with its U, which suits insulators: a U favours moments, and an order of charges or orbitals that would open a gap can be missed."]}}